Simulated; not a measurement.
{"material": "amorphous SiO₂/largely crystalline HfO₂ with an oxide layer of 75% Zr and 25% Nd", "family": "dipole layers between amorphous silica and largely crystalline hafnia", "design": {"dopant": "Zr", "codopant": "Nd", "share": 25}, "added_cations_1e14_per_cm2": {"Nd": 1.81, "Zr": 5.44}, "method": "Learned potentials made this structure. NEP89 quenched the two films, and PET-MAD relaxed them, and then, with every mass set to 25 u, melted the middle of the stack at 5000 K, held it at 3200 K for 4.5 ps, cooled it to 1400 K in 9 ps and then to 100 K, and relaxed it. r²SCAN in our DFT code at 500 eV (PAW, Γ point, dipole correction) then relaxed it for up to 12 steps, towards 0.12 eV/Å. Atoms tagged 0 stayed where the potentials put them, and those tagged 2 moved as one body. The undoped stacks' and crystalline oxides' values were calculated beforehand in our DFT code, with the same PAW files. A threshold shift is the vacuum step of a blank, which is the same stack with a layer of HfO₂, less this stack's. The learned potential is poor for open 4f shells, so it melted La in place of Nd, and only the DFT relaxation tells the two apart. There Nd is trivalent, with its 4f electrons held in the core, so their levels are left out of the gap.", "check_against_measurements": "This method missed its check: for six elements, differences between mean shifts were 0.32 V off, where 0.25 was allowed and predicting no change gives 0.44. That supports a large change's direction, and not its size. The other quantities are unchecked. No measured shift was compared for Nd. No measured shift was compared for Zr.", "limits": "There is no silicon channel, gate metal or fixed charge, and the layer was put at the interface by hand. The potentials have no explicit long-range electrostatics. PET-MAD's energies favour large dipoles more than r²SCAN's do, so it probably exaggerates differences between layers. The slab's free faces can set its gap. The melt's height is fixed by an assumed volume for each oxide, which the added thickness mostly repeats.", "note": "This is one small glass. Its step scatters from glass to glass by 0.6 to 1.2 V, depending on the layer, so only the mean of many is a prediction. A state's shares are as our DFT code divides it among the atoms, and another division would give other shares.", "caution": "Some of these results are doubtful; see the notes after them.", "zero_of_the_shifts": "The blank only adds HfO₂ to HfO₂, which should shift nothing, yet its vacuum step lies 0.26 ± 0.05 V from that of the stack with no layer, for an unknown cause. So the zero of these shifts is unsure by about that much, and those from the blank were mostly more negative than the measured ones. This layer's mean shift is negative from the blank and positive from the stack with no layer, so the calculation doesn't show which way it moves a threshold.", "threshold_shift_of_all_cells_V": {"mean": -0.208, "standard_error": 0.073, "cells": 128, "mean_from_the_stack_with_no_layer": 0.056}, "r2SCAN": {"vacuum_step_hafnia_less_silica_eV": -1.187, "slab_gap_eV": 4.23, "highest_filled_state_shares": {"O": 0.95, "Si": 0.01, "Hf": 0.02, "Zr": 0.01, "Nd": 0.0}, "lowest_empty_state_shares": {"O": 0.37, "Si": 0.0, "Hf": 0.15, "Zr": 0.44, "Nd": 0.04}, "threshold_shift_V": -0.362, "largest_force_left_eV_per_angstrom": 0.107, "dopants": {"Nd": {"effective_coordination_number": 5.24, "oxygen_bond_angstrom": 2.417, "share_of_its_oxygens_on_Si": 0.5, "share_of_its_oxygens_on_Hf": 0.5}, "Zr": {"effective_coordination_number": 5.35, "oxygen_bond_angstrom": 2.085, "share_of_its_oxygens_on_Si": 0.27, "share_of_its_oxygens_on_Hf": 0.58}}, "Si_O_Si_bridges": 42, "oxygens_on_one_Si": 12, "O_O_bonds": 0}, "structure_from_the_learned_potentials": {"cell_angstrom": [10.5, 10.5, 29.0], "elements": "O O Si O O O O O O O Si O O O Si Si O O Si Si O O Si Si O O Si O Si Si O Si Si Si Si Si O Si Si O Si O Si O O O O O Si O O O O O O Si O O O O O O O Si O O Si O O O O O Hf O O Hf O O O O O Hf Hf Hf O Hf O O O O Hf O O O Hf O O Hf Hf O O O O O O O Hf O O O Hf Hf Hf O O O O O O O O Hf O O O Hf Hf Hf O Hf O Hf O O Hf O O O O Hf Hf Hf O O Zr O O O Zr O O O Zr Nd O O O O Nd O O O Zr O Zr O Zr", "tags": "01011101001011010000100101111100011100000000010100001111011111011111100021121221221111222221221111221121121221112112212122112112122221121122122111111111111111111111111", "positions_angstrom": [[8.918, 8.432, 8.435], [0.265, 9.899, 13.014], [9.775, 1.052, 7.202], [7.32, 9.816, 10.001], [9.551, 9.117, 10.926], [2.926, 1.082, 11.782], [4.837, 8.443, 8.033], [10.061, 4.933, 14.043], [6.283, 1.078, 8.649], [0.777, 1.049, 6.614], [2.704, 9.335, 14.117], [5.702, 6.305, 5.605], [1.361, 10.106, 10.276], [5.243, 6.672, 10.101], [7.134, 6.383, 6.477], [9.222, 1.622, 14.976], [3.78, 4.45, 5.35], [2.109, 9.531, 5.489], [1.842, 8.138, 6.331], [5.511, 2.351, 8.004], [7.464, 4.449, 14.763], [2.535, 3.349, 7.304], [4.111, 5.93, 6.001], [8.084, 3.664, 10.482], [6.579, 3.515, 7.781], [8.304, 0.152, 12.709], [0.608, 0.997, 9.92], [3.737, 3.881, 12.228], [9.677, 10.374, 11.933], [8.395, 8.633, 9.926], [4.159, 5.885, 7.625], [8.142, 3.76, 7.503], [2.794, 3.078, 8.873], [10.217, 3.773, 12.883], [2.448, 4.596, 11.486], [10.332, 9.259, 14.434], [8.94, 2.442, 6.902], [2.239, 0.499, 6.187], [9.228, 8.556, 6.845], [8.087, 7.658, 6.075], [5.133, 6.892, 8.468], [8.111, 5.044, 6.478], [3.501, 2.99, 6.039], [4.367, 2.756, 9.072], [4.866, 2.257, 6.529], [10.247, 1.258, 11.27], [2.849, 6.98, 5.682], [6.838, 4.676, 10.676], [3.508, 9.333, 8.363], [3.264, 0.193, 7.469], [6.653, 6.576, 8.019], [2.259, 8.384, 7.9], [7.856, 7.203, 10.433], [9.823, 0.126, 15.267], [1.161, 3.755, 12.147], [2.739, 10.106, 11.165], [0.204, 7.961, 6.387], [2.488, 4.347, 9.87], [7.621, 2.115, 10.538], [6.559, 6.462, 12.531], [2.82, 9.114, 12.475], [2.92, 0.393, 14.551], [8.663, 4.085, 9.014], [6.699, 0.79, 10.206], [3.732, 9.638, 9.947], [9.096, 3.95, 11.728], [6.642, 6.263, 10.92], [1.73, 1.994, 9.38], [5.284, 2.129, 13.945], [9.102, 10.183, 6.592], [2.8, 1.732, 5.257], [9.939, 0.973, 8.821], [10.353, 8.032, 23.317], [3.213, 1.365, 18.757], [8.572, 0.022, 20.011], [6.852, 2.784, 23.319], [1.448, 5.23, 20.072], [1.606, 4.077, 23.691], [3.353, 1.309, 21.929], [5.205, 0.03, 20.048], [10.351, 9.283, 21.733], [3.353, 2.783, 23.317], [5.174, 1.226, 18.132], [10.251, 9.278, 19.54], [10.243, 0.138, 18.019], [8.116, 6.349, 14.443], [8.603, 1.638, 23.743], [3.353, 6.56, 21.931], [6.854, 6.559, 21.931], [8.601, 9.327, 23.691], [8.603, 5.446, 22.218], [2.962, 7.505, 18.933], [10.354, 6.561, 21.927], [1.602, 1.636, 23.741], [10.47, 4.433, 16.076], [0.14, 7.603, 18.413], [9.476, 2.419, 16.407], [10.387, 3.784, 19.738], [3.353, 8.033, 23.318], [5.102, 1.637, 23.743], [4.336, 6.703, 16.768], [4.713, 4.555, 15.037], [10.352, 1.31, 21.931], [1.616, 9.934, 20.001], [5.154, 8.016, 19.922], [5.103, 6.887, 23.743], [5.013, 6.471, 18.606], [6.852, 9.282, 21.735], [10.352, 4.034, 21.737], [4.274, 9.79, 17.588], [6.83, 9.129, 19.555], [8.538, 1.23, 18.128], [6.854, 8.032, 23.318], [1.593, 5.638, 16.309], [8.66, 2.683, 19.475], [5.099, 4.077, 23.692], [8.599, 4.079, 23.693], [6.844, 2.541, 17.552], [6.853, 1.31, 21.931], [5.214, 2.635, 19.643], [8.605, 6.886, 23.743], [5.103, 0.196, 22.218], [8.519, 7.988, 19.638], [1.358, 2.555, 19.976], [3.352, 4.033, 21.733], [3.204, 3.243, 19.738], [6.825, 3.88, 19.57], [1.602, 0.197, 22.216], [5.218, 5.152, 20.162], [5.102, 5.447, 22.219], [5.102, 9.327, 23.691], [8.601, 0.198, 22.218], [6.852, 4.032, 21.735], [4.356, 2.444, 16.652], [3.527, 9.36, 19.543], [1.601, 9.327, 23.689], [3.366, 4.721, 18.323], [8.572, 5.212, 20.056], [3.353, 9.281, 21.734], [10.353, 2.783, 23.319], [1.601, 6.241, 18.31], [1.602, 5.447, 22.219], [1.602, 6.886, 23.743], [6.94, 0.008, 17.988], [3.18, 4.195, 16.267], [10.019, 2.404, 13.805], [6.628, 7.792, 17.881], [9.024, 6.019, 16.274], [8.534, 6.436, 18.284], [10.205, 4.97, 18.092], [1.391, 3.176, 17.136], [7.614, 1.648, 14.835], [6.479, 0.531, 13.406], [1.839, 1.017, 16.807], [2.547, 6.097, 11.995], [5.951, 9.831, 14.802], [6.775, 5.269, 18.132], [1.335, 8.903, 14.985], [4.365, 6.259, 13.376], [3.793, 8.262, 14.663], [5.748, 0.628, 11.502], [6.503, 7.139, 15.107], [3.337, 2.238, 13.352], [2.234, 3.166, 14.764], [6.217, 3.198, 15.504], [9.28, 8.067, 14.376], [5.334, 8.408, 16.107]]}, "structure_after_r2SCAN": {"cell_angstrom": [10.5, 10.5, 29.0], "elements": "O O Si O O O O O O O Si O O O Si Si O O Si Si O O Si Si O O Si O Si Si O Si Si Si Si Si O Si Si O Si O Si O O O O O Si O O O O O O Si O O O O O O O Si O O Si O O O O O Hf O O Hf O O O O O Hf Hf Hf O Hf O O O O Hf O O O Hf O O Hf Hf O O O O O O O Hf O O O Hf Hf Hf O O O O O O O O Hf O O O Hf Hf Hf O Hf O Hf O O Hf O O O O Hf Hf Hf O O Zr O O O Zr O O O Zr Nd O O O O Nd O O O Zr O Zr O Zr", "tags": "01011101001011010000100101111100011100000000010100001111011111011111100021121221221111222221221111221121121221112112212122112112122221121122122111111111111111111111111", "positions_angstrom": [[8.918, 8.432, 8.435], [0.203, 9.932, 12.98], [9.775, 1.052, 7.202], [7.287, 9.794, 9.985], [9.53, 9.133, 10.904], [2.905, 1.117, 11.833], [4.837, 8.443, 8.033], [10.009, 4.883, 13.97], [6.283, 1.078, 8.649], [0.777, 1.049, 6.614], [2.558, 9.355, 14.095], [5.702, 6.305, 5.605], [1.351, 10.118, 10.282], [5.218, 6.665, 10.092], [7.134, 6.383, 6.477], [9.144, 1.615, 14.845], [3.78, 4.45, 5.35], [2.109, 9.531, 5.489], [1.842, 8.138, 6.331], [5.511, 2.351, 8.004], [7.314, 4.447, 14.558], [2.535, 3.349, 7.304], [4.111, 5.93, 6.001], [8.062, 3.655, 10.458], [6.579, 3.515, 7.781], [8.239, 0.177, 12.641], [0.609, 1.003, 9.909], [3.698, 3.88, 12.244], [9.626, 10.408, 11.892], [8.378, 8.624, 9.917], [4.159, 5.885, 7.625], [8.142, 3.76, 7.503], [2.794, 3.078, 8.873], [10.187, 3.736, 12.822], [2.433, 4.595, 11.48], [10.214, 9.245, 14.36], [8.94, 2.442, 6.902], [2.239, 0.499, 6.187], [9.228, 8.556, 6.845], [8.087, 7.658, 6.075], [5.133, 6.892, 8.468], [8.111, 5.044, 6.478], [3.501, 2.99, 6.039], [4.367, 2.756, 9.072], [4.866, 2.257, 6.529], [10.229, 1.283, 11.24], [2.849, 6.98, 5.682], [6.81, 4.66, 10.651], [3.508, 9.333, 8.363], [3.264, 0.193, 7.469], [6.653, 6.576, 8.019], [2.259, 8.384, 7.9], [7.843, 7.19, 10.427], [9.679, 0.106, 15.187], [1.19, 3.695, 12.193], [2.726, 10.149, 11.166], [0.204, 7.961, 6.387], [2.459, 4.341, 9.867], [7.606, 2.107, 10.546], [6.492, 6.453, 12.48], [2.75, 9.149, 12.461], [2.712, 0.421, 14.561], [8.663, 4.085, 9.014], [6.687, 0.779, 10.192], [3.716, 9.667, 9.948], [9.117, 3.985, 11.645], [6.619, 6.248, 10.88], [1.746, 1.979, 9.376], [5.118, 2.057, 13.926], [9.102, 10.183, 6.592], [2.8, 1.732, 5.257], [9.939, 0.973, 8.821], [10.237, 8.036, 23.094], [3.064, 1.317, 18.507], [8.441, 0.051, 19.788], [6.737, 2.788, 23.096], [1.347, 5.224, 19.874], [1.49, 4.082, 23.468], [3.237, 1.313, 21.707], [5.086, 0.062, 19.828], [10.236, 9.288, 21.51], [3.237, 2.787, 23.094], [5.063, 1.235, 17.955], [10.144, 9.318, 19.338], [10.186, 0.23, 17.858], [7.971, 6.354, 14.273], [8.487, 1.643, 23.52], [3.237, 6.564, 21.708], [6.738, 6.563, 21.708], [8.486, 9.332, 23.468], [8.488, 5.451, 21.996], [2.867, 7.548, 18.672], [10.238, 6.566, 21.704], [1.486, 1.641, 23.518], [10.373, 4.49, 15.998], [0.064, 7.7, 18.214], [9.541, 2.441, 16.232], [10.396, 3.719, 19.48], [3.237, 8.037, 23.095], [4.987, 1.641, 23.52], [4.226, 6.55, 16.525], [4.53, 4.523, 14.782], [10.237, 1.314, 21.708], [1.5, 9.94, 19.81], [5.012, 8.039, 19.75], [4.988, 6.891, 23.52], [4.846, 6.47, 18.447], [6.736, 9.287, 21.512], [10.236, 4.038, 21.514], [4.219, 9.77, 17.398], [6.689, 9.128, 19.354], [8.421, 1.223, 17.976], [6.738, 8.036, 23.095], [1.489, 5.672, 16.189], [8.605, 2.716, 19.256], [4.983, 4.082, 23.469], [8.484, 4.083, 23.47], [6.779, 2.522, 17.38], [6.737, 1.314, 21.708], [5.068, 2.665, 19.431], [8.49, 6.891, 23.52], [4.987, 0.201, 21.995], [8.396, 8.025, 19.402], [1.302, 2.493, 20.076], [3.237, 4.037, 21.51], [3.028, 3.208, 19.499], [6.73, 3.893, 19.357], [1.486, 0.202, 21.993], [5.198, 5.203, 19.961], [4.987, 5.452, 21.996], [4.986, 9.331, 23.468], [8.486, 0.202, 21.995], [6.737, 4.036, 21.512], [4.295, 2.642, 16.597], [3.398, 9.389, 19.327], [1.485, 9.332, 23.466], [3.334, 4.851, 18.227], [8.395, 5.236, 19.838], [3.237, 9.286, 21.511], [10.237, 2.787, 23.096], [1.446, 6.292, 18.162], [1.486, 5.452, 21.996], [1.486, 6.891, 23.52], [6.824, 0.005, 17.787], [3.182, 4.402, 16.218], [9.928, 2.331, 13.638], [6.462, 7.779, 17.705], [8.89, 5.998, 16.084], [8.356, 6.432, 18.103], [10.04, 5.096, 17.95], [1.246, 3.356, 17.593], [7.529, 1.667, 14.772], [6.393, 0.539, 13.334], [1.586, 1.244, 16.684], [2.497, 6.1, 11.976], [5.854, 9.777, 14.661], [6.643, 5.237, 17.871], [1.197, 8.856, 14.925], [4.321, 6.326, 13.322], [3.654, 8.266, 14.599], [5.684, 0.625, 11.442], [6.378, 7.125, 14.97], [3.156, 2.306, 13.413], [1.97, 3.125, 15.018], [6.103, 3.221, 15.379], [9.154, 8.069, 14.231], [5.212, 8.404, 15.991]]}, "notes_on_the_results": {"known_limit": "Where our DFT code holds a lanthanide's 4f shell in the core, it uses pslibrary's PAW files with an added f projector. That projector was set by agreement with VASP, so a repeat in VASP isn't wholly independent. "}, "run_times": ["melt and quench of 2 cells with the learned potential PET-MAD, 64 runs (167 atoms): 2,151 to 5,577 s each on 4 vCPUs (AMD EPYC, Intel Xeon).", "r²SCAN relaxation in our DFT code, 128 runs (167 atoms): 138 to 775 s each on 16 vCPUs (AMD EPYC, Intel Xeon).", "HSE06 single point in our DFT code, 4 runs (167 atoms): 468 to 963 s each on 16 vCPUs (AMD EPYC, Intel Xeon)."]}